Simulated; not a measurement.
{"formula": "CaV2O4", "space_group": "P2_1/m", "property": "spontaneous polarisation and its reversal", "method": {"name": "the symmetry of the structure as r²SCAN+U (U = 1 eV on V) relaxed it, within 0.03 Å", "program": "dft", "known_error": "A shallow polar well can be lost in this method, as that of SbSI, a real ferroelectric, was in our tests."}, "notes": ["The remaining notes are on the crystal's structure and ground state.", "In our tests on oxides, the gap in r²SCAN with a U missed measured ones by 0.5 eV on average, and was about as often too wide as too narrow.", "r²SCAN+U can choose the wrong magnetic order, or give one to a crystal that really has none."], "caution": "The crystal's structure or ground state is in some doubt; see the notes after the results.", "structure": {"cell": {"a": 5.117, "b": 11.111, "c": 5.898, "beta": 90.62}, "sites": [["Ca", "2e", 0.1586, 0.25, 0.2589], ["Ca", "2e", 0.5309, 0.25, 0.762], ["V", "2a", 0, 0, 0], ["V", "2c", 0, 0, 0.5], ["V", "4f", 0.4886, 0.5103, 0.7502], ["O", "4f", 0.1557, 0.5995, 0.749], ["O", "4f", 0.18, 0.588, 0.2505], ["O", "4f", 0.3372, 0.104, 0.5133], ["O", "4f", 0.3372, 0.1048, 0.0053]], "relaxed_in": "r²SCAN+U (U = 1 eV on V)", "starting_structure": "a calculated one from the Materials Project"}, "values": {"spontaneous_polarisation_μC_per_cm2": 0}, "ground_state": {"method": "r²SCAN+U", "program": "dft", "energy_above_hull_meV_per_atom": 23, "magnetic_order": "antiferromagnetic"}, "notes_on_the_results": {"notes": ["The polar starting structure relaxes into one that isn't polar, and so has nothing to reverse.", "The remaining notes are on the crystal's structure and ground state.", "The crystal's relaxation began in space group P2_1 with 28 atoms in the primitive cell, and ended within 0.03 Å of the higher symmetry of space group P2_1/m.", "The crystal lies 23 meV per atom above another structure of this formula, one from the Materials Project in space group P2_1/c."]}}